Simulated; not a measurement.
{"formula": "BiScO4", "space_group": "Cmmm", "property": "relaxed structure and formation energy", "method": {"name": "r²SCAN", "program": "dft", "known_error": "On oxides and halides in our tests, it missed measured formation enthalpies by 0.07 eV per atom and volumes by 1% on average. Its competing phases and elements may have used any of our builds. Put on one zero, their energies agreed within 0.13 meV per atom in nine of ten, but about one magnetic run in fifty ended in another state."}, "notes": ["A learned potential took the relaxation's first steps, and DFT finished it. No distortion of lower symmetry was looked for, except any that an order of spins or orbitals brings, so the crystal may be unstable against one.", "The values with spin–orbit coupling rest on a further run, with no atom moved. All the others leave it out. In our tests on four compounds of Pb, formation energies lay 0.12 eV per atom below measured enthalpies on average without the coupling, and 0.03 below with it.", "The hull is built from a list of measured and predicted phases of these elements, in the same method. Most of those were relaxed by a learned potential and then loosely by DFT, which in a few left the potential's cell as it was.", "In our tests the cohesive energies of 22 transition metals missed by 0.4 eV per atom on average, and a compound carries its elements' errors in proportion.", "Without spin–orbit coupling, which lowers free atoms of Tl, Pb, Bi and Po, the cohesive energy is too high.", "A label such as O1 counts that element's sites, in the structure's order.", "The formation energy is relative to rhombohedral Bi, hcp Sc (ferromagnetic in r²SCAN, unlike the real metal; the moments lower that metal by about 40 meV per Sc atom) and O₂ molecules."], "structure": {"cell": {"a": 6.735, "b": 6.992, "c": 3.282}, "sites": [["Bi", "2a", 0, 0, 0], ["Sc", "2c", 0.5, 0, 0.5], ["O", "4g", 0.3059, 0, 0], ["O", "4j", 0, 0.1952, 0.5]], "relaxed_in": "r²SCAN", "before_relaxation": {"source": "a calculated one from the Alexandria database", "space_group": "Cmmm", "cell": {"a": 6.83, "b": 7.105, "c": 3.324}, "sites": [["Bi", "2a", 0, 0, 0], ["Sc", "2c", 0.5, 0, 0.5], ["O", "4g", 0.3089, 0, 0], ["O", "4j", 0, 0.1965, 0.5]]}}, "values": {"formation_energy_eV_per_atom": -2.138, "energy_above_hull_meV_per_atom": 22, "cohesive_energy_eV_per_atom": 5.08, "band_gap_eV": 0.74, "gap_is_direct": true, "least_direct_gap_eV": 0.74, "density_g_per_cm3": 6.83, "volume_Å3_per_atom": 12.88, "magnetic_order": "none", "formation_energy_with_spin_orbit_eV_per_atom": -2.059, "band_gap_with_spin_orbit_eV": 0.78, "least_direct_gap_with_spin_orbit_eV": 0.78, "dimensions_of_bonding": 3, "is_polar": false, "nearest_neighbours_Å": {"Bi–O": 2.06, "Sc–O": 2.1}, "neighbours": {"Bi": "6 O (2 at 2.06 and 4 at 2.13 Å) [BiO₆ octahedron, angles 79 to 101°]", "Sc": "6 O (4 at 2.10 and 2 at 2.13 Å) [ScO₆ octahedron, angles 77 to 103°]", "O1": "1 Bi at 2.06 Å and 2 Sc at 2.10 Å", "O2": "1 Sc at 2.13 Å and 2 Bi at 2.13 Å"}, "shortest_distances_of_other_pairs_Å": {"Bi–Bi": 3.28, "Sc–Sc": 3.28, "Bi–Sc": 3.75}, "lowest_mixture_of_other_formulas": [{"formula": "BiO2", "space_group": "C2/c", "share_of_atoms": 0.5, "formation_energy_eV_per_atom": -1.1, "structure_is_from": "the Materials Project"}, {"formula": "Sc2O3", "space_group": "Ia-3", "share_of_atoms": 0.417, "formation_energy_eV_per_atom": -3.857, "structure_is_from": "the Materials Project"}, {"formula": "O2", "space_group": "C2/m", "share_of_atoms": 0.083, "formation_energy_eV_per_atom": -0.028, "structure_is_from": "the Materials Project"}], "energy_above_that_mixture_meV_per_atom": 22}, "notes_on_the_results": {"notes": ["Through its 6 O, Bi shares edges with 2 Bi, and corners with 8 Sc. Through its 6 O, Sc shares edges with 2 Sc, and corners with 8 Bi.", "Another structure of this formula, one from OQMD in space group P2/c, lies 1 meV per atom above the crystal, which counts as a tie, and its volume is about 2% smaller.", "No moments survive from a start with parallel spins.", "The band gap is direct, at Γ.", "Spin–orbit coupling changes the gap by at most a third, and on average narrows the direct gaps by under a third of the least one, so the bands are taken not to be inverted by it.", "At its size, the gap in r²SCAN is typically 20 to 40% too narrow, by our tests, and can be under half the real one."]}, "run_times": {"relaxation_and_ground_state": ["The learned potential PET-MAD, first guess at the structure, which DFT may not use (6 atoms): 11 s on 4 vCPUs (AMD EPYC).", "r²SCAN single point, 3 runs (6 atoms): from 5 s (128 k-points, spin-polarised) to 6 s (512 k-points) on 4 vCPUs (AMD EPYC), summing to 16 s.", "r²SCAN relaxation (6 atoms, 216 k-points, 6 steps): 8 s on 4 vCPUs (AMD EPYC).", "r²SCAN single point with band energies, 2 runs (6 atoms, 300 k-points): 6 s (bands at 4 k-points) and 9 s (bands at 240 k-points) on 4 vCPUs (AMD EPYC).", "r²SCAN+SOC single point with band energies (6 atoms, 144 k-points, bands at 9 k-points): 10 s on 4 vCPUs (AMD EPYC).", "r²SCAN+SOC single point with band energies (6 atoms, 144 k-points, with a search for the band edges over many further k-points): 6 s on 16 vCPUs (AMD EPYC).", "Together these used 5.6 vCPU-minutes."]}}